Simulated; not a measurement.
{"formula": "C16H18Cl2N2OZn", "space_group": "P-1", "property": "Bader charges", "method": {"name": "r²SCAN+rVV10, with Bader's analysis of the density", "program": "our DFT code", "known_error": "In our tests on over 100 crystals, our DFT code's and VASP's mean charges of an element differed by 0.01 e in the median, and by about 0.3 e at most, in perchlorates, where our DFT code's match a calculation with all the electrons."}, "notes": ["Sites are numbered by element in the order of the structure's list, and are given only where an element's atoms differ by 0.05 e or more.", "A Bader charge is not an oxidation state: in a salt it's usually smaller, and in an alloy it also counts how the atoms share the space.", "Our own script averages the atoms' charges, and gives any maximum of the density on a bond between two like atoms of a non-metal or metalloid to those atoms."], "caution": "The crystal's structure or ground state is in some doubt; see the notes after the results.", "values": {"mean_charges_e": {"N": -1.35, "H": 0.06, "Zn": 1.19, "C": 0.19, "O": -1.16, "Cl": -0.68}, "charges_of_unlike_sites_e": {"H1": 0.02, "H2": 0.08, "H3": 0.04, "H4": 0.14, "H5": 0.03, "H6": 0.02, "H7": 0.04, "H8": 0.05, "H9": 0.03, "H10": 0.05, "H11": 0.13, "H12": 0.05, "H13": 0.14, "H14": 0.03, "H15": 0.05, "H16": 0.04, "H17": 0.09, "H18": 0.04, "C1": 0.71, "C2": 0.5, "C3": -0.01, "C4": -0.02, "C5": 1.21, "C6": 0.0, "C7": 0.32, "C8": 0.0, "C9": -0.01, "C10": -0.03, "C11": 0.0, "C12": -0.04, "C13": -0.01, "C14": -0.04, "C15": 0.42, "C16": -0.02}, "mean_basin_volumes_Å3": {"N": 12.9, "H": 6.6, "Zn": 12.3, "C": 10.1, "O": 14.2, "Cl": 34.6}}, "structure": {"cell": {"a": 8.134, "b": 7.866, "c": 14.026, "alpha": 80.3, "beta": 85.1, "gamma": 68.34}, "sites": [["N", "2i", 0.1254, 0.0546, 0.3532], ["N", "2i", 0.1334, 0.8937, 0.1999], ["H", "2i", 0.0838, 0.3628, 0.7483], ["H", "2i", 0.0237, 0.6807, 0.4703], ["H", "2i", 0.1324, 0.5557, 0.2982], ["H", "2i", 0.1405, 0.0306, 0.7876], ["H", "2i", 0.1253, 0.1378, 0.018], ["H", "2i", 0.0623, 0.4112, 0.2406], ["H", "2i", 0.1531, 0.3769, 0.0832], ["H", "2i", 0.2568, 0.1869, 0.5907], ["H", "2i", 0.3245, 0.5071, 0.8347], ["H", "2i", 0.2518, 0.3691, 0.4926], ["H", "2i", 0.3149, 0.8101, 0.6718], ["H", "2i", 0.3201, 0.0408, 0.9486], ["H", "2i", 0.3096, 0.6496, 0.5322], ["H", "2i", 0.2023, 0.3749, 0.8976], ["H", "2i", 0.3305, 0.7689, 0.8977], ["H", "2i", 0.3317, 0.0387, 0.0742], ["H", "2i", 0.4536, 0.1844, 0.525], ["H", "2i", 0.4248, 0.3192, 0.9245], ["Zn", "2i", 0.3369, 0.8855, 0.2818], ["C", "2i", 0.019, 0.0274, 0.7619], ["C", "2i", 0.0312, 0.928, 0.6809], ["C", "2i", 0.0278, 0.7474, 0.5311], ["C", "2i", 0.0549, 0.553, 0.2388], ["C", "2i", 0.1288, 0.1433, 0.4254], ["C", "2i", 0.127, 0.6179, 0.1431], ["C", "2i", 0.1582, 0.7847, 0.1253], ["C", "2i", 0.1915, 0.8218, 0.6426], ["C", "2i", 0.1876, 0.7315, 0.5657], ["C", "2i", 0.173, 0.508, 0.0697], ["C", "2i", 0.2294, 0.8418, 0.0367], ["C", "2i", 0.2536, 0.0241, 0.0184], ["C", "2i", 0.2461, 0.5592, 0.981], ["C", "2i", 0.2712, 0.7276, 0.9656], ["C", "2i", 0.312, 0.222, 0.5197], ["C", "2i", 0.3013, 0.4345, 0.905], ["O", "2i", 0.2914, 0.1145, 0.4514], ["Cl", "2i", 0.4344, 0.5953, 0.3544], ["Cl", "2i", 0.4709, -0.0164, 0.7712]], "relaxed_in": "r²SCAN+rVV10", "starting_structure": "a measured one from the Crystallography Open Database"}, "ground_state": {"method": "r²SCAN+rVV10", "program": "our DFT code", "energy_above_hull_meV_per_atom": 174, "magnetic_order": "none"}, "notes_on_the_results": {"notes": ["The basins leave out 2% of the cell, where the density is under 0.001 electrons per bohr³.", "The remaining notes are on the crystal's structure and ground state.", "The crystal's relaxation moved far from the starting structure.", "Its volume ends 8% smaller and its cell's c ends 7% shorter than in the measured structure from which it began. The calculation leaves out thermal and zero-point expansion.", "In our tests on crystals of molecules, so narrow a gap in r²SCAN+rVV10 was typically 25 to 40% narrower than HSE06's, which may itself be too narrow."]}, "run_times": {"this_property": ["Our DFT code, r²SCAN+rVV10 single point with Bader charges (80 atoms, 60 k-points): 39 s on 16 vCPUs (AMD EPYC)."]}}